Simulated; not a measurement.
{"material": "amorphous SiO₂/largely crystalline HfO₂ with an oxide layer of 75% Ti and 25% Ga", "family": "dipole layers between amorphous silica and largely crystalline hafnia", "design": {"dopant": "Ga", "codopant": "Ti", "share": 75}, "added_cations_1e14_per_cm2": {"Ga": 1.81, "Ti": 5.44}, "method": "Learned potentials made this structure. NEP89 quenched the two films, and PET-MAD relaxed them, and then, with every mass set to 25 u, melted the middle of the stack at 5000 K, held it at 3200 K for 4.5 ps, cooled it to 1400 K in 9 ps and then to 100 K, and relaxed it. r²SCAN at 500 eV (PAW, Γ point, dipole correction) then relaxed it for up to 12 steps, towards 0.12 eV/Å. Atoms tagged 0 stayed where the potentials put them, and those tagged 2 moved as one body. The undoped stacks' and crystalline oxides' values were calculated beforehand in the DFT code, with the same PAW files. A threshold shift is the vacuum step of a blank, which is the same stack with a layer of HfO₂, less this stack's.", "check_against_measurements": "This method missed its check: for six elements, differences between mean shifts were 0.32 V off, where 0.25 was allowed and predicting no change gives 0.44. That supports a large change's direction, and not its size. The other quantities are unchecked. No measured shift was compared for Ga. Measured with Ti alone, in other stacks: about +0.25 V for 1 nm of its oxide (Maeng et al., Applied Physics Letters 96, 082905, 2010).", "limits": "There is no silicon channel, gate metal or fixed charge, and the layer was put at the interface by hand. The potentials have no explicit long-range electrostatics. PET-MAD's energies favour large dipoles more than r²SCAN's do, so it probably exaggerates differences between layers. The slab's free faces can set its gap. The melt's height is fixed by an assumed volume for each oxide, which the added thickness mostly repeats.", "note": "This is one small glass. Its step scatters from glass to glass by 0.6 to 1.2 V, depending on the layer, so only the mean of many is a prediction. A state's shares are as the DFT code divides it among the atoms, and another division would give other shares.", "zero_of_the_shifts": "The blank only adds HfO₂ to HfO₂, which should shift nothing, yet its vacuum step lies 0.26 ± 0.05 V from that of the stack with no layer, for an unknown cause. So the zero of these shifts is unsure by about that much, and those from the blank were mostly more negative than the measured ones.", "threshold_shift_of_all_cells_V": {"mean": 0.003, "standard_error": 0.065, "cells": 126, "mean_from_the_stack_with_no_layer": 0.259}, "r2SCAN": {"vacuum_step_hafnia_less_silica_eV": -1.626, "slab_gap_eV": 3.241, "highest_filled_state_shares": {"O": 0.95, "Si": 0.0, "Hf": 0.05, "Ga": 0.0, "Ti": 0.0}, "lowest_empty_state_shares": {"O": 0.2, "Si": 0.01, "Hf": 0.03, "Ga": 0.01, "Ti": 0.76}, "threshold_shift_V": 0.008, "largest_force_left_eV_per_angstrom": 0.053, "dopants": {"Ga": {"effective_coordination_number": 5.22, "oxygen_bond_angstrom": 1.931, "share_of_its_oxygens_on_Si": 0.45, "share_of_its_oxygens_on_Hf": 0.91}, "Ti": {"effective_coordination_number": 3.95, "oxygen_bond_angstrom": 1.842, "share_of_its_oxygens_on_Si": 0.42, "share_of_its_oxygens_on_Hf": 0.5}}, "Si_O_Si_bridges": 38, "oxygens_on_one_Si": 20, "O_O_bonds": 0}, "structure_from_the_learned_potentials": {"cell_angstrom": [10.5, 10.5, 29.0], "elements": "O O O O Si O Si O O O O O Si O O Si Si Si O Si Si O O O Si O Si O O Si O O O Si O O O O O Si Si O O Si O O O O O Si Si O O O O O O Si Si O Si O O O Si Si O O Si O O Si O O Hf Hf O O O O O O O O O Hf Hf O Hf O Hf Hf Hf Hf O O Hf O Hf O O O O O O O O Hf Hf O Hf Hf Hf O O O Hf O O O O O O Hf O Hf O O O O O O Hf Hf O O O Hf O O O O Hf Hf O O O Ga O O O O O O Ti O Ti O O Ti O Ti O O Ga Ti Ti", "tags": "10110000110111101011100100001110110111110001000101110100000011100101001011211212112221121211122221221211121222221122222121121111121221211112221211111111111111111111111", "positions_angstrom": [[5.022, 6.644, 10.572], [8.443, 6.073, 7.917], [1.479, 4.562, 14.793], [6.614, 9.95, 9.783], [9.724, 2.888, 8.398], [2.887, 0.908, 8.103], [4.263, 3.494, 7.071], [10.034, 6.24, 5.907], [1.643, 7.246, 14.628], [7.696, 3.611, 12.94], [4.219, 4.968, 6.404], [9.63, 6.735, 10.198], [3.406, 1.834, 9.36], [2.439, 7.12, 10.56], [9.685, 3.242, 14.813], [7.697, 0.242, 5.928], [9.266, 3.572, 13.32], [8.454, 5.959, 6.284], [8.325, 0.616, 12.085], [3.908, 2.045, 14.413], [8.133, 7.914, 15.222], [3.634, 6.554, 8.266], [2.22, 6.694, 6.101], [7.396, 2.56, 10.682], [1.938, 1.7, 7.016], [7.77, 4.581, 5.694], [6.352, 8.117, 6.188], [4.83, 7.526, 6.044], [7.929, 5.06, 10.566], [5.132, 10.008, 10.416], [6.811, 6.331, 12.561], [3.028, 2.708, 6.315], [8.911, 8.897, 9.078], [9.001, 5.57, 9.347], [8.655, 2.882, 7.211], [9.491, 1.783, 9.628], [4.168, 8.901, 9.701], [2.868, 1.642, 13.235], [9.776, 5.06, 12.924], [8.784, 1.78, 11.09], [7.491, 9.409, 8.571], [9.236, 10.458, 5.485], [0.541, 7.594, 8.002], [2.404, 8.659, 14.133], [6.641, 9.567, 5.456], [3.904, 3.24, 8.663], [10.012, 4.357, 9.033], [4.535, 0.984, 10.132], [6.643, 8.289, 7.771], [3.815, 7.299, 9.725], [7.057, 3.922, 11.456], [4.162, 6.161, 13.064], [7.672, 0.173, 7.562], [0.373, 7.227, 12.304], [0.144, 10.117, 7.769], [0.609, 8.67, 5.601], [5.844, 3.1, 6.9], [0.024, 8.908, 8.85], [0.727, 7.261, 6.402], [7.322, 1.73, 5.376], [1.42, 8.051, 11.406], [2.265, 4.209, 12.448], [0.769, 9.072, 10.284], [1.306, 0.767, 5.844], [0.179, 10.134, 6.139], [5.357, 5.939, 11.995], [0.671, 2.4, 7.817], [9.104, 8.745, 16.306], [3.73, 6.478, 6.668], [7.495, 7.1, 5.642], [2.24, 2.192, 10.428], [7.357, 3.101, 6.282], [2.232, 5.576, 19.501], [10.488, 2.112, 19.789], [7.372, 7.2, 23.196], [8.634, 5.974, 17.703], [7.576, 6.688, 16.141], [8.52, 1.951, 23.624], [9.164, 0.221, 18.588], [8.846, 3.702, 21.811], [4.746, 1.928, 19.993], [4.854, 5.361, 19.896], [3.27, 5.447, 23.621], [0.872, 3.698, 21.618], [0.833, 8.95, 23.576], [0.708, 0.121, 19.514], [0.559, 7.976, 16.347], [8.521, 8.949, 23.624], [6.018, 3.546, 19.502], [6.121, 3.703, 21.611], [6.019, 7.096, 19.476], [4.126, 0.077, 19.165], [1.861, 0.603, 16.663], [7.372, 3.7, 23.197], [3.276, 8.954, 23.62], [6.08, 8.952, 23.565], [4.712, 8.953, 22.091], [4.935, 3.602, 17.68], [9.964, 8.951, 22.102], [3.275, 1.951, 23.62], [9.684, 4.061, 17.798], [3.591, 3.7, 21.803], [8.037, 8.575, 11.796], [1.829, 4.072, 17.554], [7.728, 7.758, 18.692], [3.596, 7.201, 21.811], [4.843, 7.004, 17.832], [4.711, 1.952, 22.09], [7.375, 0.199, 23.197], [0.831, 1.952, 23.579], [9.963, 1.952, 22.103], [2.125, 3.699, 23.201], [8.882, 2.073, 17.945], [2.333, 1.038, 18.634], [8.844, 7.204, 21.806], [6.075, 5.451, 23.568], [2.125, 7.2, 23.201], [6.122, 7.199, 21.609], [0.874, 7.203, 21.617], [5.026, 8.886, 19.906], [3.595, 0.203, 21.804], [0.336, 1.94, 16.758], [2.272, 9.148, 19.789], [2.13, 0.2, 23.202], [3.844, 8.497, 14.839], [3.586, 5.168, 17.894], [5.43, 0.741, 17.755], [0.734, 9.623, 17.609], [9.968, 2.591, 12.11], [0.828, 5.455, 23.569], [7.151, 5.276, 18.834], [8.518, 5.453, 23.62], [4.709, 5.45, 22.093], [0.757, 4.043, 19.417], [6.079, 1.953, 23.564], [7.203, 8.982, 14.428], [10.119, 5.505, 19.98], [1.273, 7.43, 19.557], [10.172, 8.868, 20.017], [8.848, 0.2, 21.811], [0.874, 0.2, 21.621], [6.123, 0.2, 21.611], [8.747, 6.771, 12.012], [9.959, 5.454, 22.096], [3.678, 5.781, 15.951], [1.507, 9.643, 15.134], [10.281, 5.88, 16.047], [9.058, 8.938, 18.342], [3.185, 1.837, 15.867], [7.412, 2.214, 16.61], [5.461, 9.829, 12.006], [4.264, 3.638, 14.331], [2.206, 7.319, 17.458], [3.55, 9.629, 17.295], [7.169, 9.754, 12.705], [5.351, 1.386, 14.765], [0.44, 3.891, 16.162], [5.523, 4.333, 11.58], [9.185, 7.334, 14.106], [5.637, 1.996, 16.557], [2.275, 8.919, 12.55], [1.758, 2.653, 12.104], [10.218, 7.282, 18.127], [7.668, 2.571, 19.366], [0.246, 6.1, 14.096], [3.278, 5.106, 14.271], [3.791, 7.974, 16.646]]}, "structure_after_r2SCAN": {"cell_angstrom": [10.5, 10.5, 29.0], "elements": "O O O O Si O Si O O O O O Si O O Si Si Si O Si Si O O O Si O Si O O Si O O O Si O O O O O Si Si O O Si O O O O O Si Si O O O O O O Si Si O Si O O O Si Si O O Si O O Si O O Hf Hf O O O O O O O O O Hf Hf O Hf O Hf Hf Hf Hf O O Hf O Hf O O O O O O O O Hf Hf O Hf Hf Hf O O O Hf O O O O O O Hf O Hf O O O O O O Hf Hf O O O Hf O O O O Hf Hf O O O Ga O O O O O O Ti O Ti O O Ti O Ti O O Ga Ti Ti", "tags": "10110000110111101011100100001110110111110001000101110100000011100101001011211212112221121211122221221211121222221122222121121111121221211112221211111111111111111111111", "positions_angstrom": [[5.101, 6.789, 10.474], [8.443, 6.073, 7.917], [1.461, 4.816, 14.582], [6.595, 9.985, 9.76], [9.724, 2.888, 8.398], [2.887, 0.908, 8.103], [4.263, 3.494, 7.071], [10.034, 6.24, 5.907], [1.666, 7.532, 14.508], [7.644, 3.762, 12.903], [4.219, 4.968, 6.404], [9.674, 6.763, 10.167], [3.384, 1.85, 9.349], [2.482, 7.175, 10.532], [9.656, 3.46, 14.752], [7.697, 0.242, 5.928], [9.215, 3.758, 13.26], [8.454, 5.959, 6.284], [8.293, 0.745, 12.094], [3.894, 2.266, 14.244], [8.128, 8.116, 15.097], [3.634, 6.554, 8.266], [2.22, 6.694, 6.101], [7.369, 2.665, 10.65], [1.938, 1.7, 7.016], [7.77, 4.581, 5.694], [6.352, 8.117, 6.188], [4.83, 7.526, 6.044], [7.905, 5.156, 10.521], [5.1, 10.05, 10.365], [6.808, 6.477, 12.512], [3.028, 2.708, 6.315], [8.909, 8.9, 9.08], [9.025, 5.593, 9.335], [8.655, 2.882, 7.211], [9.469, 1.807, 9.634], [4.132, 8.981, 9.601], [2.804, 1.811, 13.139], [9.724, 5.235, 12.861], [8.749, 1.885, 11.079], [7.491, 9.409, 8.571], [9.236, 10.458, 5.485], [0.541, 7.594, 8.002], [2.446, 8.914, 13.985], [6.641, 9.567, 5.456], [3.904, 3.24, 8.663], [10.012, 4.357, 9.033], [4.52, 1.041, 10.143], [6.643, 8.289, 7.771], [3.833, 7.371, 9.667], [7.028, 4.036, 11.406], [4.14, 6.38, 12.918], [7.672, 0.173, 7.562], [0.42, 7.339, 12.241], [0.144, 10.117, 7.769], [0.609, 8.67, 5.601], [5.844, 3.1, 6.9], [0.024, 8.908, 8.85], [0.727, 7.261, 6.402], [7.322, 1.73, 5.376], [1.475, 8.142, 11.339], [2.261, 4.346, 12.255], [0.794, 9.143, 10.242], [1.306, 0.767, 5.844], [0.179, 10.134, 6.139], [5.37, 6.089, 11.909], [0.671, 2.4, 7.817], [9.096, 9.026, 16.114], [3.73, 6.478, 6.668], [7.495, 7.1, 5.642], [2.182, 2.217, 10.37], [7.357, 3.101, 6.282], [2.129, 5.926, 19.316], [10.406, 2.452, 19.58], [7.265, 7.558, 22.96], [8.667, 6.253, 17.647], [7.626, 6.902, 16.048], [8.412, 2.308, 23.388], [9.115, 0.557, 18.32], [8.739, 4.059, 21.575], [4.658, 2.306, 19.776], [4.756, 5.722, 19.65], [3.162, 5.804, 23.386], [0.765, 4.055, 21.383], [0.726, 9.307, 23.341], [0.639, 0.493, 19.283], [0.557, 8.279, 16.157], [8.414, 9.306, 23.389], [5.97, 3.894, 19.277], [6.013, 4.06, 21.376], [5.98, 7.45, 19.254], [4.087, 0.44, 18.976], [1.855, 0.914, 16.475], [7.265, 4.058, 22.962], [3.168, 9.311, 23.385], [5.972, 9.309, 23.33], [4.604, 9.31, 21.855], [4.894, 3.946, 17.472], [9.856, 9.308, 21.866], [3.167, 2.308, 23.384], [9.656, 4.349, 17.603], [3.484, 4.058, 21.568], [8.033, 8.719, 11.697], [1.807, 4.371, 17.39], [7.713, 8.095, 18.536], [3.488, 7.559, 21.575], [4.859, 7.322, 17.58], [4.604, 2.31, 21.855], [7.268, 0.557, 22.962], [0.723, 2.31, 23.343], [9.856, 2.309, 21.867], [2.018, 4.057, 22.965], [8.809, 2.398, 17.686], [2.296, 1.377, 18.438], [8.737, 7.561, 21.57], [5.967, 5.809, 23.332], [2.018, 7.558, 22.966], [6.014, 7.557, 21.374], [0.766, 7.561, 21.382], [4.956, 9.222, 19.677], [3.487, 0.561, 21.568], [0.332, 2.228, 16.616], [2.228, 9.52, 19.6], [2.022, 0.558, 22.967], [3.896, 8.773, 14.668], [3.542, 5.507, 17.724], [5.415, 1.093, 17.58], [0.719, 9.937, 17.408], [9.911, 2.75, 12.071], [0.72, 5.812, 23.334], [7.108, 5.626, 18.72], [8.41, 5.811, 23.385], [4.601, 5.808, 21.857], [0.684, 4.378, 19.22], [5.972, 2.311, 23.329], [7.133, 9.138, 14.336], [9.963, 5.809, 19.724], [1.258, 7.814, 19.357], [10.116, 9.232, 19.79], [8.74, 0.558, 21.576], [0.766, 0.557, 21.386], [6.015, 0.557, 21.376], [8.72, 6.913, 11.939], [9.852, 5.811, 21.861], [3.648, 6.0, 15.764], [1.56, 9.933, 14.953], [10.338, 6.149, 15.906], [9.027, 9.268, 18.115], [3.195, 2.168, 15.725], [7.342, 2.581, 16.363], [5.397, 9.842, 11.953], [4.286, 3.845, 14.124], [2.218, 7.646, 17.276], [3.536, 9.981, 17.113], [7.118, 9.862, 12.616], [5.314, 1.574, 14.602], [0.448, 4.186, 16.01], [5.502, 4.48, 11.516], [9.187, 7.558, 13.981], [5.574, 2.329, 16.355], [2.317, 9.097, 12.4], [1.692, 2.802, 11.998], [10.218, 7.622, 17.943], [7.609, 2.905, 19.116], [0.278, 6.333, 13.949], [3.28, 5.312, 14.115], [3.79, 8.33, 16.475]]}, "run_times": ["melt and quench of 2 cells with the learned potential PET-MAD, 64 runs (167 atoms): 2,525 to 5,817 s each on 4 vCPUs (AMD EPYC, Intel Xeon).", "r²SCAN relaxation, 128 runs (167 atoms): 104 to 1,191 s each on 16 vCPUs (AMD EPYC, Intel Xeon).", "HSE06 single point, 4 runs (167 atoms): 773 to 1,158 s each on 16 vCPUs (Intel Xeon)."]}